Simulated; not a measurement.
{"formula": "InGa4Sn", "space_group": "P6/mmm", "property": "optical response and colour of a metal", "method": {"name": "r²SCAN", "program": "dft", "known_error": "In our tests on 21 metals, its reflectance near 633 nm missed the measured one by 4 percentage points in the median, but by 19 to 28 in copper, TiN and AuAl₂, and in an earlier test by 38 in VN."}, "notes": ["The spectrum is that of independent particles, without local fields or spin–orbit coupling. The free electrons' damping isn't calculated, but taken as 0.1 eV. The transitions between bands are smeared by 0.1 eV, and their lifetimes, which would smooth peaks and dips, are left out.", "A reflectance is a flat surface's at normal incidence, and the colour is that of its mirror reflection in daylight. They and ε are means over polarisations. The film is free-standing and has that mean ε, and the sunlight is AM1.5G. The sphere is far smaller than the wavelength, and a value for a range is a mean over photon energy. The dip is the lowest clear local minimum from 390 to 750 nm, and its place is only rough.", "The lowest plasmon is taken as the first energy at which ε₁ rises through zero with an ε₂ under 2, or under 5 if that zero is sharp. The strongest peak of energy loss can lie far higher. Over 8 eV ε₁ often grazes zero, so the plasmon can be many eV wide, and another zero could have counted. Its energy hasn't been tested against measurement.", "The remaining notes are on the crystal's structure and ground state.", "r²SCAN puts grey tin, the reference for Sn, about 0.1 eV per atom too far below white tin, the metal (against the real difference in Mehl et al., arXiv:2010.07168). So a metal's formation energy can be about 0.1 eV too high for each Sn atom, as our fit to measured intermetallics also finds, with a wide scatter. That changes its energy above the hull only where elemental Sn is a competing phase."], "caution": "The crystal's structure or ground state is in some doubt; see the notes after the results.", "structure": {"cell": {"a": 4.306, "c": 8.37}, "sites": [["In", "1a", 0, 0, 0], ["Ga", "4h", "1/3", "2/3", 0.2516], ["Sn", "1b", 0, 0, 0.5]], "relaxed_in": "r²SCAN", "starting_structure": "a calculated one from the Alexandria database"}, "values": {"unscreened_plasma_energy_of_free_electrons_eV": 8.11, "least_unscreened_plasma_energy_over_polarisations_eV": 7.36, "polarisation_of_plasmon_and_onset": "across c", "lowest_plasmon_eV": 13.04, "interband_onset_eV": null, "reflectance_percent": {"450 nm": 81, "550 nm": 78, "633 nm": 74, "650 nm": 73}, "permittivity_at_633_nm": {"ε1": -21, "ε2": 35}, "dip_in_reflectance": {"wavelength_nm": 670, "reflectance_percent": 72}, "interband_ε2": {"0.5 eV": 55, "0.75 eV": 73, "1 eV": 50, "1.25 eV": 50, "1.5 eV": 45, "2 eV": 35, "3 eV": 11, "5 eV": 2.4}, "plasmonic_quality_−ε1/ε2_at_633_nm": 0.61, "colour_CIELAB": {"L*": 90, "a*": 0, "b*": -3, "C*": 3}, "sunlight_absorbed_by_an_opaque_piece_percent": 21, "daylight_through_a_10_nm_film_percent": 10, "width_of_hyperbolic_range_eV": 0.0, "absorption_of_a_small_sphere_in_water_um2_per_um3": {"400 to 700 nm": 5.9, "700 to 1350 nm": 2.5}, "mean_interband_ε2_from_800_to_2500_nm": 56}, "ground_state": {"method": "r²SCAN", "program": "dft", "energy_above_hull_meV_per_atom": 136, "magnetic_order": "none"}, "notes_on_the_results": {"notes": ["The free electrons' plasma energy is 8.11 eV (8.5 across c and 7.4 along c). The plasmon is given for light polarised across c, where the crystal conducts best. With the transitions between bands, the lowest plasmon lies at 13.04 eV, where that polarisation's ε₁ rises through zero and ε₂, with the free electrons' part, is 0.11.", "Up to 8 eV, the mean ε₂ of the transitions between bands has a local peak of 74 at 0.7 eV. For light polarised across c, the ε₂ of the transitions between bands is already over 1 at 0.3 eV, the lowest energy that is looked at, so no onset is given. A clear window, in which it stays under 1 just above the plasmon, is looked for only where the plasmon lies under 5 eV.", "At 633 nm, by axis, ε is −33 + 34i across c and 2.1 + 37i along c. Depending on the polarisation, it reflects 80% across c and 62% along c, a contrast of 18 points.", "Between 0.5 and 5 eV, a small sphere of it in water absorbs with its most prominent peak at 1.80 eV, where its cross-section for each volume is 4.9 μm² per μm³ and ε is −3.3 + 21i for the polarisation that absorbs most. By 5 eV that cross-section has risen further, to 74. The sphere's plasmon needs ε₁ near −3.5 and a small ε₂.", "From 1.84 eV to 1.98 eV, ε₁ is negative for one polarisation and positive for another. But to count as hyperbolic it has to be larger in size than ε₂ in both, and no such range is 0.05 eV wide. Within that stretch it comes nearest at 1.88 eV, where ε is −34 + 36i across c and 3.5 + 28i along c.", "The remaining notes are on the crystal's structure and ground state.", "The crystal's relaxation moved far from the starting structure."]}, "run_times": {"this_property": ["r²SCAN single point with independent-particle optics (6 atoms, 600 k-points, 81 bands, k·p interpolation between the k-points): 52 s on 4 vCPUs (AMD EPYC)."]}}